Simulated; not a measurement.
{"formula": "Sr3MoO6", "space_group": "R-3", "property": "spin–orbit splittings at the band edges", "method": {"name": "r²SCAN with spin–orbit coupling", "program": "dft", "known_error": "In our tests on 11 semiconductors with no atom heavier than tellurium, r²SCAN's split-off energies were typically 5% under the measured ones (in Carrier and Wei, arXiv:cond-mat/0403409), while its gaps are usually too narrow, and its spin splittings have had only one test against measurement (Sakano et al., arXiv:1205.3005)."}, "notes": ["The bands, and so the gap, were made self-consistent with spin–orbit coupling, with no atom moved.", "The crystal has an inversion, which with time reversal keeps every level twofold, so no band's spins are split.", "Coordinates of k are in the reciprocal axes of the conventional cell.", "The remaining notes are on the crystal's structure and ground state.", "The gap in r²SCAN is typically 20 to 30% too narrow, by our tests."], "values": {"r²SCAN_gap_without_the_coupling_eV": 2.91, "r²SCAN_gap_with_the_coupling_eV": 2.9, "valence_top_at": "near k = (0.25, 0.67, 0.08)", "conduction_bottom_at": "zone-boundary point k = (0.5, 0.5, 0)", "valence_spin_splitting_meV": 0, "valence_spin_splitting_coefficient_α_eV_Å": 0, "conduction_spin_splitting_meV": 0, "conduction_spin_splitting_coefficient_α_eV_Å": 0}, "structure": {"cell": {"a": 9.817, "c": 11.451}, "sites": [["Sr", "18f", 0.0411, 0.2698, 0.2052], ["Mo", "3a", 0, 0, 0], ["Mo", "3b", 0, 0, 0.5], ["O", "18f", 0.0259, 0.1709, 0.9014], ["O", "18f", 0.0255, 0.1763, 0.4069]], "relaxed_in": "r²SCAN", "starting_structure": "a calculated one from the Alexandria database"}, "ground_state": {"method": "r²SCAN", "program": "dft", "energy_above_hull_meV_per_atom": 27, "magnetic_order": "none"}, "notes_on_the_results": {"notes": ["Without the coupling, neither edge is a threefold level that lies clear of the other bands, so no split-off energy is given.", "The remaining notes are on the crystal's structure and ground state.", "The crystal lies 27 meV per atom above another structure of this formula, one built by analogy with a form of Sr₃WO₆, in space group P1."]}, "run_times": {"this_property": ["r²SCAN+SOC single point with band energies (20 atoms, 32 k-points, with a search for the band edges over many further k-points): 11 s on 16 vCPUs (AMD EPYC)."]}}